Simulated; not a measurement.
{"formula": "Ag3F5", "space_group": "C2/m", "property": "phonon spectrum", "method": {"name": "harmonic phonons by finite displacements in r²SCAN", "program": "Our DFT code for the forces and phonopy 4.13 for the interpolation, with our own scripts for the force constants and sums", "known_error": "In our tests of r²SCAN, 11 of 136 crystals with a measured structure had an imaginary mode, and in 7 crystals whose lowest mode was at 20i to 73i cm⁻¹, VASP's lay within 9 cm⁻¹ of it."}, "notes": ["The force constants are from frozen waves at 6 distinct wavevectors, on a superlattice that is at least 13 Å across. The softest waves were calculated again with more k-points.", "The electrons are smeared by 0.15 eV, which weakens any anomaly that comes from the Fermi surface.", "The zone's boundary is listed only where a wave doubles the cell.", "The forces are those of its calculated ferrimagnetic order at 0 K.", "The k-points can move a metal's low modes far: in our tests a denser mesh raised one by half in one metal, and made a large imaginary one real in another.", "The spectrum is that of this magnetic state, and weak moments that the real metal lacks could hide an instability.", "The dispersion's lines are in the reciprocal axes of the conventional cell, and run from Γ up to the wave that doubles the primitive cell. A point with * is interpolated, which is least sure for the lowest branches, and can make a real mode imaginary.", "A negative frequency is an imaginary one.", "Wavevectors q are in the reciprocal axes of the conventional cell. After ≡ comes the shortest equivalent one.", "The remaining notes are on the crystal's structure and ground state.", "Without a U, r²SCAN can turn an insulating oxide or halide with moments into a metal.", "r²SCAN can give a metal moments that are too large, or that the real one lacks, and can choose the wrong order."], "caution": "Some of these results are doubtful; see the notes after them.", "structure": {"cell": {"a": 6.944, "b": 10.991, "c": 6.699, "beta": 111.17}, "sites": [["Ag", "2a", 0, 0, 0], ["Ag", "2d", 0, 0.5, 0.5], ["Ag", "4g", 0, 0.3266, 0], ["Ag", "4h", 0, 0.1618, 0.5], ["F", "4i", 0.1456, 0, 0.4042], ["F", "8j", 0.0766, 0.322, 0.3353], ["F", "8j", 0.1812, 0.134, 0.939]], "relaxed_in": "r²SCAN", "starting_structure": "a calculated one from the Alexandria database"}, "values": {"has_imaginary_modes": true, "most_imaginary_frequency_cm-1": -56, "most_imaginary_at": "q = (1, 0, 1/2) ≡ (0, 1, 1/2)", "highest_frequency_cm-1": 478, "optical_frequencies_at_gamma_cm-1": [52, 53, 56, 59, 61, 64, 69, 70, 85, 102, 106, 106, 117, 118, 119, 126, 128, 132, 145, 148, 152, 154, 176, 176, 183, 190, 199, 199, 223, 237, 238, 244, 251, 253, 261, 263, 264, 302, 324, 373, 378, 380, 400, 429, 459], "frequencies_at_zone_boundary_cm-1": {"q = (1, 0, 1/2) ≡ (0, 1, 1/2)": [-56, 41, 46, 51, 53, 58, 59, 63, 66, 69, 76, 82, 92, 93, 93, 106, 110, 113, 117, 126, 135, 144, 150, 158, 170, 174, 176, 187, 192, 204, 204, 212, 223, 230, 238, 252, 263, 269, 270, 274, 277, 288, 367, 381, 387, 396, 443, 478], "q = (1, 0, 0) ≡ (0, 1, 0)": [-40, 34, 39, 42, 49, 52, 56, 65, 69, 71, 77, 82, 83, 94, 94, 97, 99, 111, 131, 131, 132, 143, 144, 153, 168, 176, 179, 182, 196, 200, 209, 216, 217, 237, 249, 251, 265, 267, 272, 286, 290, 317, 366, 368, 379, 381, 443, 478], "q = (1/2, 1/2, 1/2)": [-39, 38, 41, 46, 56, 61, 63, 63, 65, 79, 83, 85, 89, 96, 100, 108, 115, 116, 122, 124, 144, 147, 151, 154, 159, 167, 180, 192, 194, 195, 204, 213, 222, 229, 244, 244, 252, 256, 269, 276, 283, 294, 335, 389, 397, 424, 436, 472], "q = (0, 0, 1/2)": [8, 32, 38, 42, 43, 46, 48, 58, 71, 78, 81, 89, 95, 96, 109, 115, 119, 121, 122, 130, 140, 144, 151, 152, 171, 174, 182, 182, 190, 194, 207, 217, 221, 233, 237, 251, 254, 259, 260, 262, 286, 289, 379, 392, 396, 401, 429, 459], "q = (1/2, 1/2, 0)": [20, 29, 44, 46, 51, 52, 57, 64, 69, 76, 78, 84, 94, 96, 99, 105, 110, 118, 127, 128, 145, 148, 150, 153, 156, 170, 172, 180, 193, 195, 209, 211, 231, 232, 243, 244, 254, 256, 276, 290, 302, 318, 336, 371, 377, 424, 436, 472]}, "dispersion_cm-1": {"(ζ, 0, 0)": {"ζ = 0": [0, 0, 0, 52, 53, 56, 59, 61, 64, 69, 70, 85, 102, 106, 106, 117, 118, 119, 126, 128, 132, 145, 148, 152, 154, 176, 176, 183, 190, 199, 199, 223, 237, 238, 244, 251, 253, 261, 263, 264, 302, 324, 373, 378, 380, 400, 429, 459], "ζ = 1/2*": [-18, 35, 42, 46, 49, 55, 59, 65, 65, 74, 78, 83, 89, 91, 101, 110, 117, 119, 129, 135, 139, 147, 151, 154, 157, 170, 172, 175, 189, 200, 207, 211, 229, 236, 245, 248, 253, 261, 274, 275, 306, 322, 336, 371, 377, 420, 441, 470], "ζ = 1": [-40, 34, 39, 42, 49, 52, 56, 65, 69, 71, 77, 82, 83, 94, 94, 97, 99, 111, 131, 131, 132, 143, 144, 153, 168, 176, 179, 182, 196, 200, 209, 216, 217, 237, 249, 251, 265, 267, 272, 286, 290, 317, 366, 368, 379, 381, 443, 478]}, "(0, ζ, 0)": {"ζ = 0": [0, 0, 0, 52, 53, 56, 59, 61, 64, 69, 70, 85, 102, 106, 106, 117, 118, 119, 126, 128, 132, 145, 148, 152, 154, 176, 176, 183, 190, 199, 199, 223, 237, 238, 244, 251, 253, 261, 263, 264, 302, 324, 373, 378, 380, 400, 429, 459], "ζ = 1/2*": [6, 17, 43, 48, 48, 54, 57, 61, 69, 75, 81, 82, 88, 95, 95, 102, 108, 113, 129, 130, 133, 149, 151, 154, 166, 174, 176, 179, 187, 196, 211, 216, 223, 239, 242, 254, 263, 263, 264, 277, 303, 316, 370, 373, 379, 390, 437, 470], "ζ = 1": [-40, 34, 39, 42, 49, 52, 56, 65, 69, 71, 77, 82, 83, 94, 94, 97, 99, 111, 131, 131, 132, 143, 144, 153, 168, 176, 179, 182, 196, 200, 209, 216, 217, 237, 249, 251, 265, 267, 272, 286, 290, 317, 366, 368, 379, 381, 443, 478]}, "(0, 0, ζ)": {"ζ = 0": [0, 0, 0, 52, 53, 56, 59, 61, 64, 69, 70, 85, 102, 106, 106, 117, 118, 119, 126, 128, 132, 145, 148, 152, 154, 176, 176, 183, 190, 199, 199, 223, 237, 238, 244, 251, 253, 261, 263, 264, 302, 324, 373, 378, 380, 400, 429, 459], "ζ = 1/4*": [8, 21, 38, 45, 46, 50, 56, 56, 64, 71, 84, 86, 95, 97, 108, 116, 120, 123, 125, 127, 135, 147, 152, 154, 156, 172, 180, 184, 192, 199, 202, 218, 230, 236, 244, 249, 253, 261, 262, 263, 291, 303, 378, 385, 389, 400, 429, 459], "ζ = 1/2": [8, 32, 38, 42, 43, 46, 48, 58, 71, 78, 81, 89, 95, 96, 109, 115, 119, 121, 122, 130, 140, 144, 151, 152, 171, 174, 182, 182, 190, 194, 207, 217, 221, 233, 237, 251, 254, 259, 260, 262, 286, 289, 379, 392, 396, 401, 429, 459]}}, "density_of_states": {"bin_width_cm-1": 25, "percent_of_modes": [1, 6, 11, 10, 8, 8, 8, 7, 6, 7, 8, 4, 1, 1, 1, 5, 1, 1, 3, 0], "percent_imaginary": 1.4}, "mean_frequency_cm-1": null, "zero_point_energy_meV_per_atom": null, "vibrational_entropy_J_per_K_mol_atoms": null, "isochoric_heat_capacity_J_per_K_mol_atoms": null}, "ground_state": {"method": "r²SCAN", "program": "our DFT code", "energy_above_hull_meV_per_atom": 17, "magnetic_order": "ferrimagnetic", "kind_of_order_is_decided_in_this_method": false}, "notes_on_the_results": {"notes": ["There are imaginary modes at 3 of the 6 wavevectors that were calculated. The lowest calculated mode is 56i cm⁻¹ at q = (1, 0, 1/2) ≡ (0, 1, 1/2). It has 92% of its kinetic energy on F. F moves furthest. So in r²SCAN the crystal would distort at 0 K, but that functional can invent such a mode in a magnetic metal. In our test it gave a stable ferromagnet (hcp Co) a mode of about 250i cm⁻¹ in two codes, where PBEsol has a real one at 266 cm⁻¹.", "The sums over the modes don't count as values, since they need every mode to be real. With every imaginary mode, which is 1.4% of all, taken as a real one of the same size, the sums over the zone give a mean frequency of 181 cm⁻¹, a zero-point energy of 33.7 meV per atom, and at 298 K an entropy of 35.1 and a heat capacity of 23.0 J/(K·mol of atoms). The lowest gap in the spectrum runs from 324 to 335 cm⁻¹.", "It's calculated as a metal, without LO–TO splitting, so if the real crystal has a gap, the top of each band of modes may be too low.", "The remaining notes are on the crystal's structure and ground state.", "The magnetic order is undecided, since the lowest states are too close to rank with confidence."]}, "run_times": {"this_property": ["Our DFT code, r²SCAN single point, 199 runs (spin-polarised): from 15 s (16 atoms, 192 k-points) to 12 min (32 atoms, 252 k-points) on 16 vCPUs, summing to 10 h.", "phonopy, phonon spectrum and thermal properties from given force constants (16 atoms): 3 s on 4 vCPUs (AMD EPYC).", "phonopy, phonon density of states from given force constants (16 atoms): 2 s on 4 vCPUs (AMD EPYC).", "phonopy, phonon dispersion from given force constants (16 atoms): 2 s on 4 vCPUs (AMD EPYC).", "Together these used 165 vCPU-hours."]}}